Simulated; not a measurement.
{"formula": "CaYIn2", "space_group": "P4/mmm", "property": "relaxed structure and formation energy", "method": {"name": "r²SCAN", "program": "dft", "known_error": "On alloys and other crystals with few anions or none in our tests, it missed measured formation enthalpies by 0.05 eV per atom and volumes by 1.5% on average. Its competing phases and elements may have used any of our builds. Put on one zero, their energies agreed within 0.13 meV per atom in nine of ten, but about one magnetic run in fifty ended in another state."}, "notes": ["A learned potential took the relaxation's first steps, and DFT finished it. No distortion of lower symmetry was looked for, except any that an order of spins or orbitals brings, so the crystal may be unstable against one.", "The hull is built from a list of measured and predicted phases of these elements, in the same method. Most of those were relaxed by a learned potential and then loosely by DFT, which in a few left the potential's cell as it was.", "In our tests the cohesive energies of 22 transition metals missed by 0.4 eV per atom on average, and a compound carries its elements' errors in proportion.", "The states at the Fermi level are averaged over about 0.1 eV.", "The formation energy is relative to fcc Ca, hcp Y (ferromagnetic in r²SCAN, unlike the real metal; the moments lower that metal by about 40 meV per Y atom) and tetragonal In."], "values": {"formation_energy_eV_per_atom": -0.592, "energy_above_hull_meV_per_atom": 11, "cohesive_energy_eV_per_atom": 3.34, "band_gap_eV": 0.0, "states_at_fermi_level_per_eV_per_atom": 0.49, "unenhanced_sommerfeld_coefficient_mJ_per_K2_per_mol_of_atoms": 1.15, "density_g_per_cm3": 5.47, "volume_Å3_per_atom": 27.23, "magnetic_order": "none", "dimensions_of_bonding": 3, "is_polar": false, "nearest_neighbours_Å": {"Ca–In": 3.28, "Y–In": 3.28}, "neighbours": {"Ca": "8 In at 3.28 Å, 2 Ca at 3.75 Å and 4 Y at 3.81 Å", "Y": "8 In at 3.28 Å, 2 Y at 3.75 Å and 4 Ca at 3.81 Å", "In": "4 Ca at 3.28 Å and 4 Y at 3.28 Å"}, "shortest_distances_of_other_pairs_Å": {"In–In": 3.75}, "lowest_mixture_of_other_formulas": [{"formula": "CaIn", "space_group": "I4/mmm", "share_of_atoms": 0.5, "formation_energy_eV_per_atom": -0.586, "structure_is_from": "the Materials Project"}, {"formula": "YIn", "space_group": "Cmcm", "share_of_atoms": 0.5, "formation_energy_eV_per_atom": -0.621, "structure_is_by_analogy": true}], "energy_above_that_mixture_meV_per_atom": 11}, "structure": {"cell": {"a": 5.391, "c": 3.747}, "sites": [["Ca", "1a", 0, 0, 0], ["Y", "1c", 0.5, 0.5, 0], ["In", "2e", 0, 0.5, 0.5]], "relaxed_in": "r²SCAN", "before_relaxation": {"source": "a calculated one from the Alexandria database", "space_group": "P4/mmm", "cell": {"a": 5.406, "c": 3.77}, "sites": [["Ca", "1a", 0, 0, 0], ["Y", "1c", 0.5, 0.5, 0], ["In", "2e", 0, 0.5, 0.5]]}}, "notes_on_the_results": {"notes": ["The YIn in the mixture lies 17 meV per atom below a measured form, which is in space group Pm-3m (COD 1539397).", "Another structure of this formula, one from Alexandria in space group P4/mmm too, lies 2 meV per atom below the crystal, which counts as a tie, and has nearly the same volume.", "No lower state came from starting with parallel or opposed spins."]}, "run_times": {"relaxation_and_ground_state": ["The learned potential PET-MAD, first guess at the structure, which DFT may not use (4 atoms): 10 s on 4 vCPUs (AMD EPYC).", "r²SCAN single point, 10 runs: from 5 s (4 atoms, 384 k-points, light settings) to 13 s (8 atoms, 160 k-points, spin-polarised, light settings) on 4 vCPUs (AMD EPYC), summing to 81 s.", "r²SCAN relaxation (4 atoms, 350 k-points, 5 steps): 12 s on 4 vCPUs (AMD EPYC).", "r²SCAN relaxation (4 atoms, 1,944 k-points, 5 steps): 12 s on 16 vCPUs (AMD EPYC).", "r²SCAN single point with band energies (4 atoms, 400 k-points, bands at 184 k-points): 10 s on 4 vCPUs (AMD EPYC).", "Together these used 11 vCPU-minutes."]}}